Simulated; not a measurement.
{"formula": "Ag2AuGa2", "space_group": "C2/c", "property": "optical response and colour of a metal", "method": {"name": "r²SCAN", "program": "dft", "known_error": "In our tests on 21 metals, its reflectance near 633 nm missed the measured one by 4 percentage points in the median, but by 19 to 28 in copper, TiN and AuAl₂, and in an earlier test by 38 in VN."}, "notes": ["The spectrum is that of independent particles, without local fields or spin–orbit coupling. The free electrons' damping isn't calculated, but taken as 0.1 eV. The transitions between bands are smeared by 0.1 eV, and their lifetimes, which would smooth peaks and dips, are left out.", "A reflectance is a flat surface's at normal incidence, and the colour is that of its mirror reflection in daylight. They and ε are means over polarisations. The film is free-standing and has that mean ε, and the sunlight is AM1.5G. The sphere is far smaller than the wavelength, and a value for a range is a mean over photon energy.", "r²SCAN puts the filled d bands of Ag and Au too high, so any transitions from them begin too low, in a true metal by some tenths of an eV.", "The lowest plasmon is taken as the first energy at which ε₁ rises through zero with an ε₂ under 2, or under 5 if that zero is sharp. The strongest peak of energy loss can lie far higher. Over 8 eV ε₁ often grazes zero, so the plasmon can be many eV wide, and another zero could have counted. Its energy hasn't been tested against measurement."], "structure": {"cell": {"a": 8.291, "b": 6.75, "c": 7.229, "beta": 119.6}, "sites": [["Ag", "8f", 0.152, 0.0466, 0.4608], ["Au", "4e", 0, 0.666, 0.25], ["Ga", "8f", 0.121, 0.3215, 0.1544]], "relaxed_in": "r²SCAN", "starting_structure": "a calculated one from the Alexandria database"}, "values": {"unscreened_plasma_energy_of_free_electrons_eV": 5.66, "least_unscreened_plasma_energy_over_polarisations_eV": 4.72, "polarisation_of_plasmon_and_onset": "in the direction in which the crystal conducts best", "lowest_plasmon_eV": 11.11, "interband_onset_eV": null, "reflectance_percent": {"450 nm": 73, "550 nm": 71, "633 nm": 71, "650 nm": 71}, "permittivity_at_633_nm": {"ε1": -16, "ε2": 26}, "interband_ε2": {"0.5 eV": 102, "0.75 eV": 73, "1 eV": 45, "1.25 eV": 42, "1.5 eV": 34, "2 eV": 25, "3 eV": 10, "5 eV": 3.7}, "plasmonic_quality_−ε1/ε2_at_633_nm": 0.61, "colour_CIELAB": {"L*": 88, "a*": -1, "b*": -1, "C*": 1}, "sunlight_absorbed_by_an_opaque_piece_percent": 26, "daylight_through_a_10_nm_film_percent": 16, "width_of_hyperbolic_range_eV": 0.0, "absorption_of_a_small_sphere_in_water_um2_per_um3": {"400 to 700 nm": 11, "700 to 1350 nm": 3.1}, "mean_interband_ε2_from_800_to_2500_nm": 55}, "ground_state": {"method": "r²SCAN", "program": "dft", "energy_above_hull_meV_per_atom": 110, "magnetic_order": "none"}, "notes_on_the_results": {"notes": ["The free electrons' plasma energy is 5.66 eV (6.8 at 18° from c, 5.3 along b and 4.7 at 47° from a). The plasmon is given for light polarised in the direction in which the crystal conducts best. With the transitions between bands, the lowest plasmon lies at 11.11 eV, where that polarisation's ε₁ rises through zero and ε₂, with the free electrons' part, is 1.5.", "For light polarised in the direction in which the crystal conducts best, the ε₂ of the transitions between bands is already over 1 at 0.3 eV, the lowest energy that is looked at, so no onset is given. A clear window, in which it stays under 1 just above the plasmon, is looked for only where the plasmon lies under 5 eV.", "At 633 nm, by axis, ε is −27 + 25i at 11° from c, −15 + 27i along b and −6.0 + 28i at 40° from a. Depending on the polarisation, the reflectance runs from 63 to 79%, a contrast of 15 points by the unrounded values.", "The absorption of a small sphere of it in water has no strong, clear peak between 0.5 and 5 eV, but rises to 141 μm² per μm³ by 5 eV. The sphere's plasmon needs ε₁ near −3.5 and a small ε₂."]}, "run_times": {"this_property": ["r²SCAN single point with independent-particle optics (10 atoms, 384 k-points, 138 bands, k·p interpolation between the k-points): 32 s on 16 vCPUs (AMD EPYC)."]}}